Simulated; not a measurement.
{"formula": "Pd3Te2", "space_group": "Cmcm", "property": "vacancy", "of": {"defect": "Pd vacancy", "site": ["Pd", "8f", 0, 0.3371, 0.5684], "charge": 0}, "method": {"name": "r²SCAN supercell, relaxed in a fixed cell", "program": "dft", "known_error": "In 25 pure metals the vacancy's energy was 0.3 eV from the measured one on average and up to 1.1 eV off; no alloy or metallic compound was checked, and of magnetic compounds only two oxides, whose O vacancies were 0.3 and 0.9 eV too high."}, "notes": ["It is in a supercell of 60 atoms that repeats every 11.7 Å.", "In the compound the chemical potential of Pd is at most its element's, and wherever it is lower, the vacancy costs less by as much.", "An element's sites are numbered in the order in which the structure lists them.", "The values leave out spin–orbit coupling.", "The remaining notes are on the crystal's structure and ground state.", "A real form can lie above another if it is made at high pressure or temperature. DFT can also misrank two forms, as r²SCAN puts rutile above anatase, and hcp Co above bcc."], "values": {"formation_energy_with_its_atom_put_in_its_element_eV": 0.37, "the_same_with_no_atom_moved_eV": 0.52, "element_as": "fcc Pd (space group Fm-3m, ferromagnetic in r²SCAN, unlike the real metal; the moments lower it by about 10 meV per atom)", "change_of_net_moment_muB": 0.0}, "structure": {"cell": {"a": 3.895, "b": 12.776, "c": 7.969}, "sites": [["Pd", "4c", 0, 0.4666, 0.25], ["Pd", "8f", 0, 0.3371, 0.5684], ["Te", "4a", 0, 0, 0], ["Te", "4c", 0, 0.2587, 0.25]], "relaxed_in": "r²SCAN", "starting_structure": "a calculated one from the Materials Project"}, "ground_state": {"method": "r²SCAN", "program": "dft", "energy_above_hull_meV_per_atom": 63, "magnetic_order": "none"}, "notes_on_the_results": {"notes": ["Of the sites that DFT relaxed, the cheapest is Pd2.", "Relaxing moves the nearest atoms: 5 Te by between 0.20 Å inwards and 0.05 Å outwards; 5 Pd by between 0.16 Å inwards and 0.04 Å outwards.", "A learned potential (PET-OMat) gave DFT its first guesses, and found no other low minimum by pushing the atoms around this vacancy. Also relaxed: Pd1, 0.18 eV higher (its largest move is Te's 0.09 Å). That comparison is only on the relaxation's coarser k-points.", "The remaining notes are on the crystal's structure and ground state.", "The crystal lies 63 meV per atom above another structure of this formula, one from OQMD in space group R32."]}, "run_times": {"this_property": ["The learned potential PET-OMat, relaxations of a supercell with a vacancy (59 atoms, 2 defect positions): 43 s on 16 vCPUs (AMD EPYC).", "r²SCAN relaxation in a fixed cell, 3 runs (16 k-points): from 71 s (59 atoms, 4 steps) to 88 s (59 atoms, 5 steps) on 16 vCPUs (AMD EPYC), summing to 3.8 min.", "r²SCAN single point, 8 runs: from 13 s (10 atoms, 750 k-points) to 4.6 min (59 atoms, 5×5×5 k-mesh) on 16 vCPUs, summing to 18 min.", "r²SCAN single point (10 atoms, 96 k-points): 10 s on 4 vCPUs (AMD EPYC).", "Together these used 6.1 vCPU-hours.", "Its runs, timed or not, include those on the perfect crystal, but not any shared ones behind its element's energy."]}}